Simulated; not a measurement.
{"series": "A free film of tetragonal (P4₂/nmc) Hf0.5Zr0.5O2 with (001) faces, 6 layers of cations thick, at its crystal's own lattice, with n × (O replaced by NH) on each face of the cell", "what_changes": "the number n", "about": "These values are gathered from the members' own records, and the series may have further members that aren't given here. A pair of members is compared in the methods that have both. The methods disagree on it if two put it in opposite orders, each by more than any stated margin, and it's otherwise too close to tell if one is within that margin. Signs are counted likewise. A percentage is null where the mean size is within the margin. Agreement between methods doesn't show that they're right.", "quantities": [{"quantity": "the mean surface energy of its two faces, against free NH3 and H2O at 0 K, in J/m²", "methods_and_checks": ["Single points, in VASP unless another code is named, on r²SCAN+rVV10 structures that the learned potential PET-MAD searched, at 0 K with static nuclei. One-shot HSE06 is HSE06's energy and levels on r²SCAN+rVV10's orbitals, without self-consistency. It hasn't been checked against measurements. A search with twice the effort, from another seed, found a lower form, by over 0.02 J/m², in 3 of 34 films with an ending or moved ions that keep their phase. The largest gain was 0.09 J/m², or 8% of their mean surface energy. The records give the forms so found, but a film with no such start may have missed as much."], "members": [{"member": "n = 1", "note": "A film that we count as having left this phase is 0.04 J/m² lower in r²SCAN+rVV10. The bare film that its change counts from is only metastable, 0.13 J/m² over one that has left the phase, in r²SCAN+rVV10.", "r²SCAN+rVV10": 2.346, "r²SCAN": 2.097, "PBEsol": 2.006, "LDA": 2.291, "one-shot HSE06": 1.922, "HSE06": 1.923}, {"member": "n = 2", "note": "A film that we count as having left this phase is 0.06 J/m² lower in r²SCAN+rVV10. The bare film that its change counts from is only metastable, 0.13 J/m² over one that has left the phase, in r²SCAN+rVV10.", "r²SCAN+rVV10": 3.119, "r²SCAN": 2.898, "PBEsol": 2.749, "LDA": 3.011, "one-shot HSE06": 2.677, "HSE06": 2.679}], "agreement": {"margin": 0.02, "all methods": {"on_each_member's_sign": {"agree": 2, "disagree": 0}, "on_each_pair's_order": {"agree": 1, "disagree": 0}}, "r²SCAN against r²SCAN+rVV10": {"on_each_member's_sign": {"agree": 2, "disagree": 0}, "on_each_pair's_order": {"agree": 1, "disagree": 0}, "mean_difference": -0.235, "mean_absolute_difference_as_percent_of_the_mean_size": 8.6, "mean_absolute_difference_in_changes_between_members_as_percent_of_their_mean_size": 3.6}, "PBEsol against r²SCAN+rVV10": {"on_each_member's_sign": {"agree": 2, "disagree": 0}, "on_each_pair's_order": {"agree": 1, "disagree": 0}, "mean_difference": -0.355, "mean_absolute_difference_as_percent_of_the_mean_size": 13.0, "mean_absolute_difference_in_changes_between_members_as_percent_of_their_mean_size": 3.9}, "LDA against r²SCAN+rVV10": {"on_each_member's_sign": {"agree": 2, "disagree": 0}, "on_each_pair's_order": {"agree": 1, "disagree": 0}, "mean_difference": -0.0815, "mean_absolute_difference_as_percent_of_the_mean_size": 3.0, "mean_absolute_difference_in_changes_between_members_as_percent_of_their_mean_size": 6.9}, "one-shot HSE06 against r²SCAN+rVV10": {"on_each_member's_sign": {"agree": 2, "disagree": 0}, "on_each_pair's_order": {"agree": 1, "disagree": 0}, "mean_difference": -0.433, "mean_absolute_difference_as_percent_of_the_mean_size": 15.8, "mean_absolute_difference_in_changes_between_members_as_percent_of_their_mean_size": 2.3}, "HSE06 against r²SCAN+rVV10": {"on_each_member's_sign": {"agree": 2, "disagree": 0}, "on_each_pair's_order": {"agree": 1, "disagree": 0}, "mean_difference": -0.432, "mean_absolute_difference_as_percent_of_the_mean_size": 15.8, "mean_absolute_difference_in_changes_between_members_as_percent_of_their_mean_size": 2.2}}}, {"quantity": "the film's energy over the compound's usual crystal, against free NH3 and H2O at 0 K, in meV per cation", "methods_and_checks": ["Single points, in VASP unless another code is named, on r²SCAN+rVV10 structures that the learned potential PET-MAD searched, at 0 K with static nuclei. One-shot HSE06 is HSE06's energy and levels on r²SCAN+rVV10's orbitals, without self-consistency. It hasn't been checked against measurements. A search with twice the effort, from another seed, found a lower form, by over 0.02 J/m², in 3 of 34 films with an ending or moved ions that keep their phase. The largest gain was 0.09 J/m², or 8% of their mean surface energy. The records give the forms so found, but a film with no such start may have missed as much."], "members": [{"member": "n = 1", "note": "A film that we count as having left this phase is 0.04 J/m² lower in r²SCAN+rVV10. The bare film that its change counts from is only metastable, 0.13 J/m² over one that has left the phase, in r²SCAN+rVV10.", "r²SCAN+rVV10": 720.1, "r²SCAN": 672.9, "PBEsol": 641.6, "LDA": 695.3, "one-shot HSE06": 638.1, "HSE06": 637.1}, {"member": "n = 2", "note": "A film that we count as having left this phase is 0.06 J/m² lower in r²SCAN+rVV10. The bare film that its change counts from is only metastable, 0.13 J/m² over one that has left the phase, in r²SCAN+rVV10.", "r²SCAN+rVV10": 926.2, "r²SCAN": 886.5, "PBEsol": 839.8, "LDA": 887.3, "one-shot HSE06": 839.4, "HSE06": 838.7}], "agreement": {"margin": 3.0, "all methods": {"on_each_member's_sign": {"agree": 2, "disagree": 0}, "on_each_pair's_order": {"agree": 1, "disagree": 0}}, "r²SCAN against r²SCAN+rVV10": {"on_each_member's_sign": {"agree": 2, "disagree": 0}, "on_each_pair's_order": {"agree": 1, "disagree": 0}, "mean_difference": -43.5, "mean_absolute_difference_as_percent_of_the_mean_size": 5.3, "mean_absolute_difference_in_changes_between_members_as_percent_of_their_mean_size": 3.6}, "PBEsol against r²SCAN+rVV10": {"on_each_member's_sign": {"agree": 2, "disagree": 0}, "on_each_pair's_order": {"agree": 1, "disagree": 0}, "mean_difference": -82.5, "mean_absolute_difference_as_percent_of_the_mean_size": 10.0, "mean_absolute_difference_in_changes_between_members_as_percent_of_their_mean_size": 3.8}, "LDA against r²SCAN+rVV10": {"on_each_member's_sign": {"agree": 2, "disagree": 0}, "on_each_pair's_order": {"agree": 1, "disagree": 0}, "mean_difference": -31.9, "mean_absolute_difference_as_percent_of_the_mean_size": 3.9, "mean_absolute_difference_in_changes_between_members_as_percent_of_their_mean_size": 6.8}, "one-shot HSE06 against r²SCAN+rVV10": {"on_each_member's_sign": {"agree": 2, "disagree": 0}, "on_each_pair's_order": {"agree": 1, "disagree": 0}, "mean_difference": -84.4, "mean_absolute_difference_as_percent_of_the_mean_size": 10.3, "mean_absolute_difference_in_changes_between_members_as_percent_of_their_mean_size": 2.3}, "HSE06 against r²SCAN+rVV10": {"on_each_member's_sign": {"agree": 2, "disagree": 0}, "on_each_pair's_order": {"agree": 1, "disagree": 0}, "mean_difference": -85.2, "mean_absolute_difference_as_percent_of_the_mean_size": 10.4, "mean_absolute_difference_in_changes_between_members_as_percent_of_their_mean_size": 2.2}}}, {"quantity": "the film's gap, in eV", "methods_and_checks": ["Single points, in VASP unless another code is named, on r²SCAN+rVV10 structures that the learned potential PET-MAD searched, at 0 K with static nuclei. One-shot HSE06 is HSE06's energy and levels on r²SCAN+rVV10's orbitals, without self-consistency. The crystals' ionisation energies in HSE06, one-shot or self-consistent, against 9 from photoemission on oxides and GaN: 7% off on average (our mark is 10%), and 3 are too large in size; the changes between them are 71% off (mark 50%), and 24 of 27 go the right way. This missed our marks. A search with twice the effort, from another seed, found a lower form, by over 0.02 J/m², in 3 of 34 films with an ending or moved ions that keep their phase. The largest gain was 0.09 J/m², or 8% of their mean surface energy. The records give the forms so found, but a film with no such start may have missed as much. With hydrogen on the faces, the levels depend on which of several nearly tied arrangements is lowest. In 33 of our first 94 watered films with several forms, those within 0.1 eV of each other differed by over 0.5 eV in the vacuum's step, and by up to 1.9 eV, or 30% of an ionisation energy. One-shot gaps are wider than self-consistent ones by 10% in TiO2, 32% in CeO2, and within 5% of them in our other compounds that had both."], "members": [{"member": "n = 1", "note": "A film that we count as having left this phase is 0.04 J/m² lower in r²SCAN+rVV10. The bare film that its change counts from is only metastable, 0.13 J/m² over one that has left the phase, in r²SCAN+rVV10.", "r²SCAN+rVV10": 3.22, "one-shot HSE06": 4.21, "HSE06": 4.13}, {"member": "n = 2", "note": "A film that we count as having left this phase is 0.06 J/m² lower in r²SCAN+rVV10. The bare film that its change counts from is only metastable, 0.13 J/m² over one that has left the phase, in r²SCAN+rVV10.", "r²SCAN+rVV10": 2.79, "one-shot HSE06": 3.72, "HSE06": 3.65}], "agreement": {"margin": 0.05, "all methods": {"on_each_member's_sign": {"agree": 2, "disagree": 0}, "on_each_pair's_order": {"agree": 1, "disagree": 0}}, "one-shot HSE06 against r²SCAN+rVV10": {"on_each_member's_sign": {"agree": 2, "disagree": 0}, "on_each_pair's_order": {"agree": 1, "disagree": 0}, "mean_difference": 0.96, "mean_absolute_difference_as_percent_of_the_mean_size": 31.9, "mean_absolute_difference_in_changes_between_members_as_percent_of_their_mean_size": 14.0}, "HSE06 against r²SCAN+rVV10": {"on_each_member's_sign": {"agree": 2, "disagree": 0}, "on_each_pair's_order": {"agree": 1, "disagree": 0}, "mean_difference": 0.885, "mean_absolute_difference_as_percent_of_the_mean_size": 29.5, "mean_absolute_difference_in_changes_between_members_as_percent_of_their_mean_size": 11.6}}}, {"quantity": "the crystal's ionisation energy through the film's faces, as their mean, in eV", "methods_and_checks": ["Single points, in VASP unless another code is named, on r²SCAN+rVV10 structures that the learned potential PET-MAD searched, at 0 K with static nuclei. One-shot HSE06 is HSE06's energy and levels on r²SCAN+rVV10's orbitals, without self-consistency. The crystals' ionisation energies in HSE06, one-shot or self-consistent, against 9 from photoemission on oxides and GaN: 7% off on average (our mark is 10%), and 3 are too large in size; the changes between them are 71% off (mark 50%), and 24 of 27 go the right way. This missed our marks. A search with twice the effort, from another seed, found a lower form, by over 0.02 J/m², in 3 of 34 films with an ending or moved ions that keep their phase. The largest gain was 0.09 J/m², or 8% of their mean surface energy. The records give the forms so found, but a film with no such start may have missed as much. With hydrogen on the faces, the levels depend on which of several nearly tied arrangements is lowest. In 33 of our first 94 watered films with several forms, those within 0.1 eV of each other differed by over 0.5 eV in the vacuum's step, and by up to 1.9 eV, or 30% of an ionisation energy. One-shot gaps are wider than self-consistent ones by 10% in TiO2, 32% in CeO2, and within 5% of them in our other compounds that had both."], "members": [{"member": "n = 1", "note": "A film that we count as having left this phase is 0.04 J/m² lower in r²SCAN+rVV10. The bare film that its change counts from is only metastable, 0.13 J/m² over one that has left the phase, in r²SCAN+rVV10.", "r²SCAN+rVV10": 7.22, "one-shot HSE06": 7.94, "HSE06": 7.94}, {"member": "n = 2", "note": "A film that we count as having left this phase is 0.06 J/m² lower in r²SCAN+rVV10. The bare film that its change counts from is only metastable, 0.13 J/m² over one that has left the phase, in r²SCAN+rVV10.", "r²SCAN+rVV10": 6.4, "one-shot HSE06": 7.11, "HSE06": 7.1}], "agreement": {"margin": 0.05, "all methods": {"on_each_member's_sign": {"agree": 2, "disagree": 0}, "on_each_pair's_order": {"agree": 1, "disagree": 0}}, "one-shot HSE06 against r²SCAN+rVV10": {"on_each_member's_sign": {"agree": 2, "disagree": 0}, "on_each_pair's_order": {"agree": 1, "disagree": 0}, "mean_difference": 0.715, "mean_absolute_difference_as_percent_of_the_mean_size": 10.5, "mean_absolute_difference_in_changes_between_members_as_percent_of_their_mean_size": 1.2}, "HSE06 against r²SCAN+rVV10": {"on_each_member's_sign": {"agree": 2, "disagree": 0}, "on_each_pair's_order": {"agree": 1, "disagree": 0}, "mean_difference": 0.71, "mean_absolute_difference_as_percent_of_the_mean_size": 10.4, "mean_absolute_difference_in_changes_between_members_as_percent_of_their_mean_size": 2.4}}}, {"quantity": "the energy of the change from the bare film, against free NH3 and H2O at 0 K, in eV for each (O replaced by NH)", "methods_and_checks": ["Single points, in VASP unless another code is named, on r²SCAN+rVV10 structures that the learned potential PET-MAD searched, at 0 K with static nuclei. One-shot HSE06 is HSE06's energy and levels on r²SCAN+rVV10's orbitals, without self-consistency. It hasn't been checked against measurements. A search with twice the effort, from another seed, found a lower form, by over 0.02 J/m², in 3 of 34 films with an ending or moved ions that keep their phase. The largest gain was 0.09 J/m², or 8% of their mean surface energy. The records give the forms so found, but a film with no such start may have missed as much."], "members": [{"member": "n = 1", "note": "A film that we count as having left this phase is 0.04 J/m² lower in r²SCAN+rVV10. The bare film that its change counts from is only metastable, 0.13 J/m² over one that has left the phase, in r²SCAN+rVV10.", "r²SCAN+rVV10": 1.029, "r²SCAN": 1.072, "PBEsol": 0.978, "LDA": 0.939, "one-shot HSE06": 0.999, "HSE06": 0.999}, {"member": "n = 2", "note": "A film that we count as having left this phase is 0.06 J/m² lower in r²SCAN+rVV10. The bare film that its change counts from is only metastable, 0.13 J/m² over one that has left the phase, in r²SCAN+rVV10.", "r²SCAN+rVV10": 1.133, "r²SCAN": 1.177, "PBEsol": 1.083, "LDA": 1.045, "one-shot HSE06": 1.104, "HSE06": 1.104}], "agreement": {"margin": 0.03, "all methods": {"on_each_member's_sign": {"agree": 2, "disagree": 0}, "on_each_pair's_order": {"agree": 1, "disagree": 0}}, "r²SCAN against r²SCAN+rVV10": {"on_each_member's_sign": {"agree": 2, "disagree": 0}, "on_each_pair's_order": {"agree": 1, "disagree": 0}, "mean_difference": 0.0435, "mean_absolute_difference_as_percent_of_the_mean_size": 4.0, "mean_absolute_difference_in_changes_between_members_as_percent_of_their_mean_size": 1.0}, "PBEsol against r²SCAN+rVV10": {"on_each_member's_sign": {"agree": 2, "disagree": 0}, "on_each_pair's_order": {"agree": 1, "disagree": 0}, "mean_difference": -0.0505, "mean_absolute_difference_as_percent_of_the_mean_size": 4.7, "mean_absolute_difference_in_changes_between_members_as_percent_of_their_mean_size": 1.0}, "LDA against r²SCAN+rVV10": {"on_each_member's_sign": {"agree": 2, "disagree": 0}, "on_each_pair's_order": {"agree": 1, "disagree": 0}, "mean_difference": -0.089, "mean_absolute_difference_as_percent_of_the_mean_size": 8.2, "mean_absolute_difference_in_changes_between_members_as_percent_of_their_mean_size": 1.9}, "one-shot HSE06 against r²SCAN+rVV10": {"on_each_member's_sign": {"agree": 2, "disagree": 0}, "on_each_pair's_order": {"agree": 1, "disagree": 0}, "mean_difference": -0.0295, "mean_absolute_difference_as_percent_of_the_mean_size": 2.7, "mean_absolute_difference_in_changes_between_members_as_percent_of_their_mean_size": 1.0}, "HSE06 against r²SCAN+rVV10": {"on_each_member's_sign": {"agree": 2, "disagree": 0}, "on_each_pair's_order": {"agree": 1, "disagree": 0}, "mean_difference": -0.0295, "mean_absolute_difference_as_percent_of_the_mean_size": 2.7, "mean_absolute_difference_in_changes_between_members_as_percent_of_their_mean_size": 1.0}}}, {"quantity": "the mean surface stress, in N/m", "methods_and_checks": ["Single points, in VASP unless another code is named, on r²SCAN+rVV10 structures that the learned potential PET-MAD searched, at 0 K with static nuclei. One-shot HSE06 is HSE06's energy and levels on r²SCAN+rVV10's orbitals, without self-consistency. It hasn't been checked against measurements. A search with twice the effort, from another seed, found a lower form, by over 0.02 J/m², in 3 of 34 films with an ending or moved ions that keep their phase. The largest gain was 0.09 J/m², or 8% of their mean surface energy. The records give the forms so found, but a film with no such start may have missed as much."], "members": [{"member": "n = 1", "note": "A film that we count as having left this phase is 0.04 J/m² lower in r²SCAN+rVV10. The bare film that its change counts from is only metastable, 0.13 J/m² over one that has left the phase, in r²SCAN+rVV10.", "r²SCAN+rVV10": 1.32}, {"member": "n = 2", "note": "A film that we count as having left this phase is 0.06 J/m² lower in r²SCAN+rVV10. The bare film that its change counts from is only metastable, 0.13 J/m² over one that has left the phase, in r²SCAN+rVV10.", "r²SCAN+rVV10": 0.41}]}]}